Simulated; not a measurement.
{"material": "amorphous SiO₂/largely crystalline HfO₂ with an oxide layer of 50% Nb and 50% W", "family": "dipole layers between amorphous silica and largely crystalline hafnia", "design": {"dopant": "W", "codopant": "Nb", "share": 50}, "added_cations_1e14_per_cm2": {"Nb": 3.63, "W": 3.63}, "method": "Learned potentials made this structure. NEP89 quenched the two films, and PET-MAD relaxed them, and then, with every mass set to 25 u, melted the middle of the stack at 5000 K, held it at 3200 K for 4.5 ps, cooled it to 1400 K in 9 ps and then to 100 K, and relaxed it. r²SCAN at 500 eV (PAW, Γ point, dipole correction) then relaxed it for up to 12 steps, towards 0.12 eV/Å. Atoms tagged 0 stayed where the potentials put them, and those tagged 2 moved as one body. The undoped stacks' and crystalline oxides' values were calculated beforehand in the DFT code, with the same PAW files. A threshold shift is the vacuum step of a blank, which is the same stack with a layer of HfO₂, less this stack's.", "check_against_measurements": "This method missed its check: for six elements, differences between mean shifts were 0.32 V off, where 0.25 was allowed and predicting no change gives 0.44. That supports a large change's direction, and not its size. The other quantities are unchecked. No measured shift was compared for Nb. No measured shift was compared for W.", "limits": "There is no silicon channel, gate metal or fixed charge, and the layer was put at the interface by hand. The potentials have no explicit long-range electrostatics. PET-MAD's energies favour large dipoles more than r²SCAN's do, so it probably exaggerates differences between layers. The slab's free faces can set its gap. The melt's height is fixed by an assumed volume for each oxide, which the added thickness mostly repeats.", "note": "This is one small glass. Its step scatters from glass to glass by 0.6 to 1.2 V, depending on the layer, so only the mean of many is a prediction. A state's shares are as the DFT code divides it among the atoms, and another division would give other shares.", "zero_of_the_shifts": "The blank only adds HfO₂ to HfO₂, which should shift nothing, yet its vacuum step lies 0.26 ± 0.05 V from that of the stack with no layer, for an unknown cause. So the zero of these shifts is unsure by about that much, and those from the blank were mostly more negative than the measured ones. This layer's mean shift is negative from the blank and positive from the stack with no layer, so the calculation doesn't show which way it moves a threshold.", "threshold_shift_of_all_cells_V": {"mean": -0.251, "standard_error": 0.067, "cells": 125, "mean_from_the_stack_with_no_layer": 0.015}, "r2SCAN": {"vacuum_step_hafnia_less_silica_eV": -3.491, "slab_gap_eV": 1.757, "highest_filled_state_shares": {"O": 0.94, "Si": 0.05, "Hf": 0.0, "Nb": 0.0, "W": 0.0}, "lowest_empty_state_shares": {"O": 0.36, "Si": 0.0, "Hf": 0.04, "Nb": 0.15, "W": 0.45}, "threshold_shift_V": 2.4, "largest_force_left_eV_per_angstrom": 0.168, "dopants": {"Nb": {"effective_coordination_number": 5.26, "oxygen_bond_angstrom": 1.949, "share_of_its_oxygens_on_Si": 0.2, "share_of_its_oxygens_on_Hf": 0.6}, "W": {"effective_coordination_number": 4.7, "oxygen_bond_angstrom": 1.85, "share_of_its_oxygens_on_Si": 0.11, "share_of_its_oxygens_on_Hf": 0.5}}, "Si_O_Si_bridges": 45, "oxygens_on_one_Si": 7, "O_O_bonds": 0}, "structure_from_the_learned_potentials": {"cell_angstrom": [10.5, 10.5, 30.0], "elements": "O O O Si O O Si Si O O O O O O Si O O Si Si O O O Si O O Si Si Si Si O O O Si Si O O O O O O O O O Si O Si O O O O O O Si Si Si O Si O Si O Si O O Si O Si Si O O O O O O O Hf Hf O O O Hf O O O Hf O Hf Hf O O O O Hf O Hf O O Hf O Hf O Hf O O Hf O Hf O O O O O O Hf O O O O Hf Hf Hf O O O O O Hf O Hf O O O Hf Hf Hf O O Hf O Hf O O O O O Nb O O O O O O Nb O O O O O W Nb O W Nb O O O W O O O O W O O O", "tags": "010101000100110001111001111100000010100001110011001100111000000011110011212111122111122221111111211112222122122221112211222111121211211221221121111111111111111111111111111111", "positions_angstrom": [[1.491, 1.993, 8.666], [2.204, 4.244, 10.013], [9.067, 2.102, 5.161], [3.415, 9.815, 13.3], [9.126, 8.83, 7.318], [2.671, 5.859, 12.053], [10.117, 4.784, 8.042], [3.852, 3.66, 6.33], [1.049, 8.034, 7.385], [5.151, 8.548, 9.956], [8.272, 7.332, 5.318], [5.706, 0.946, 7.888], [7.883, 1.296, 11.851], [0.511, 10.101, 8.717], [5.2, 6.271, 6.944], [8.322, 10.027, 5.123], [3.523, 3.583, 7.89], [0.618, 0.957, 9.564], [2.176, 4.332, 11.643], [0.51, 4.251, 11.965], [5.186, 0.557, 10.959], [2.605, 4.09, 5.417], [10.39, 8.672, 8.321], [0.97, 0.588, 11.158], [9.303, 6.306, 11.616], [7.185, 2.611, 11.12], [5.973, 9.733, 10.686], [9.629, 4.735, 11.2], [1.323, 4.971, 5.792], [8.034, 4.657, 5.514], [4.728, 7.453, 5.938], [4.507, 6.543, 8.392], [7.152, 0.854, 8.639], [3.943, 8.838, 6.234], [2.708, 7.574, 9.985], [4.949, 4.838, 6.24], [9.971, 4.734, 9.614], [9.481, 3.463, 7.338], [6.614, 1.457, 5.442], [8.233, 0.871, 7.42], [0.058, 4.29, 5.052], [7.211, 10.06, 9.628], [3.151, 3.2, 12.244], [3.979, 7.921, 9.055], [1.112, 4.947, 7.42], [1.286, 8.006, 5.772], [9.597, 1.384, 10.008], [3.627, 2.049, 10.072], [4.82, 10.1, 5.807], [6.773, 6.34, 7.205], [5.7, 2.837, 11.752], [10.015, 7.826, 9.629], [9.26, 3.594, 5.721], [5.319, 1.043, 6.297], [2.734, 2.984, 9.152], [4.762, 9.385, 14.236], [4.258, 1.906, 11.596], [9.29, 6.03, 7.403], [9.034, 8.709, 5.694], [0.013, 8.662, 5.044], [8.076, 6.075, 6.321], [2.578, 8.879, 5.384], [1.52, 6.485, 5.295], [8.101, 0.973, 5.797], [7.163, 2.244, 9.532], [2.471, 7.402, 11.58], [9.98, 7.739, 11.244], [0.937, 7.79, 11.911], [3.565, 8.89, 7.813], [4.25, 2.17, 5.901], [3.641, 0.818, 12.781], [8.278, 3.838, 11.433], [7.007, 5.338, 24.249], [5.278, 10.283, 17.843], [4.294, 5.575, 24.349], [4.842, 9.098, 20.611], [1.405, 3.245, 17.312], [0.849, 10.131, 20.976], [10.255, 7.396, 20.308], [4.411, 1.672, 24.389], [8.318, 0.223, 24.391], [3.317, 4.773, 18.717], [2.415, 7.143, 18.771], [8.516, 8.308, 20.515], [3.544, 9.564, 22.208], [7.076, 7.265, 23.563], [1.512, 3.531, 22.78], [5.373, 7.288, 24.782], [0.092, 3.455, 24.368], [9.185, 4.931, 15.541], [3.253, 9.54, 19.604], [7.025, 3.441, 19.474], [8.72, 4.368, 18.726], [0.919, 8.966, 15.574], [8.513, 1.188, 22.052], [8.166, 6.743, 17.32], [9.669, 9.046, 24.184], [8.051, 3.882, 21.256], [9.336, 5.34, 20.523], [2.539, 7.794, 16.098], [9.833, 1.009, 20.5], [8.135, 8.023, 24.956], [8.422, 6.148, 22.418], [9.285, 5.075, 23.943], [5.802, 1.922, 22.956], [0.872, 1.192, 17.244], [2.825, 2.082, 23.307], [5.005, 5.362, 22.534], [9.045, 9.925, 19.499], [2.44, 4.988, 23.786], [3.089, 10.464, 24.548], [8.594, 8.979, 22.474], [6.496, 3.844, 22.801], [4.715, 6.546, 17.266], [5.055, 7.113, 20.071], [6.016, 1.93, 18.59], [10.368, 6.735, 24.429], [4.284, 8.902, 24.018], [10.003, 4.295, 17.151], [8.318, 6.697, 15.338], [4.742, 3.622, 24.864], [5.602, 10.483, 24.509], [8.13, 3.262, 23.847], [7.363, 7.306, 13.593], [7.722, 6.527, 19.962], [6.506, 6.971, 18.27], [2.577, 3.809, 21.059], [9.496, 1.767, 23.726], [7.875, 0.408, 16.941], [0.317, 0.317, 24.336], [2.592, 6.634, 21.436], [4.018, 5.468, 20.639], [6.938, 0.082, 22.883], [1.457, 8.778, 19.53], [2.037, 9.681, 14.156], [2.988, 7.315, 24.244], [1.798, 0.186, 22.815], [6.861, 8.784, 19.132], [1.404, 6.793, 23.037], [5.909, 8.736, 22.616], [0.46, 1.851, 22.167], [0.145, 5.07, 22.275], [0.946, 8.762, 23.152], [6.302, 0.006, 20.823], [9.604, 0.544, 11.808], [3.305, 1.95, 19.025], [8.252, 1.743, 19.406], [0.625, 1.809, 19.21], [7.579, 2.45, 14.931], [6.235, 5.174, 15.311], [0.517, 4.601, 19.533], [4.265, 1.33, 17.586], [4.875, 2.866, 16.491], [6.658, 8.181, 15.768], [3.36, 5.012, 15.957], [2.736, 0.86, 16.583], [5.554, 3.943, 20.743], [6.544, 8.875, 14.041], [1.976, 3.484, 19.193], [9.691, 2.333, 16.53], [8.704, 1.212, 15.197], [7.145, 0.274, 18.6], [6.17, 4.774, 18.098], [0.97, 5.784, 17.007], [9.739, 1.276, 13.645], [2.65, 6.389, 17.15], [7.737, 10.223, 14.401], [6.455, 9.185, 12.169], [9.307, 9.167, 11.776], [0.992, 9.571, 17.801], [5.106, 4.694, 16.514], [3.398, 8.525, 12.292], [9.946, 7.803, 15.11], [10.381, 0.136, 15.837]]}, "structure_after_r2SCAN": {"cell_angstrom": [10.5, 10.5, 30.0], "elements": "O O O Si O O Si Si O O O O O O Si O O Si Si O O O Si O O Si Si Si Si O O O Si Si O O O O O O O O O Si O Si O O O O O O Si Si Si O Si O Si O Si O O Si O Si Si O O O O O O O Hf Hf O O O Hf O O O Hf O Hf Hf O O O O Hf O Hf O O Hf O Hf O Hf O O Hf O Hf O O O O O O Hf O O O O Hf Hf Hf O O O O O Hf O Hf O O O Hf Hf Hf O O Hf O Hf O O O O O Nb O O O O O O Nb O O O O O W Nb O W Nb O O O W O O O O W O O O", "tags": "010101000100110001111001111100000010100001110011001100111000000011110011212111122111122221111111211112222122122221112211222111121211211221221121111111111111111111111111111111", "positions_angstrom": [[1.491, 1.993, 8.666], [2.24, 4.242, 10.016], [9.067, 2.102, 5.161], [3.56, 9.819, 13.277], [9.126, 8.83, 7.318], [2.721, 5.857, 12.057], [10.117, 4.784, 8.042], [3.852, 3.66, 6.33], [1.049, 8.034, 7.385], [5.158, 8.551, 9.943], [8.272, 7.332, 5.318], [5.706, 0.946, 7.888], [7.908, 1.286, 11.837], [0.506, 10.097, 8.706], [5.2, 6.271, 6.944], [8.322, 10.027, 5.123], [3.523, 3.583, 7.89], [0.632, 0.948, 9.535], [2.225, 4.327, 11.639], [0.568, 4.225, 11.964], [5.242, 0.585, 10.899], [2.605, 4.09, 5.417], [10.39, 8.672, 8.321], [0.986, 0.549, 11.116], [9.389, 6.282, 11.688], [7.228, 2.611, 11.111], [5.986, 9.747, 10.62], [9.69, 4.71, 11.205], [1.323, 4.971, 5.792], [8.034, 4.657, 5.514], [4.728, 7.453, 5.938], [4.507, 6.543, 8.392], [7.152, 0.854, 8.639], [3.943, 8.838, 6.234], [2.732, 7.582, 9.995], [4.949, 4.838, 6.24], [10.0, 4.745, 9.625], [9.481, 3.463, 7.338], [6.614, 1.457, 5.442], [8.233, 0.871, 7.42], [0.058, 4.29, 5.052], [7.254, 10.049, 9.613], [3.207, 3.204, 12.246], [3.984, 7.92, 9.037], [1.112, 4.947, 7.42], [1.286, 8.006, 5.772], [9.609, 1.385, 9.976], [3.63, 2.043, 10.073], [4.82, 10.1, 5.807], [6.773, 6.34, 7.205], [5.747, 2.852, 11.746], [10.066, 7.797, 9.636], [9.26, 3.594, 5.721], [5.319, 1.043, 6.297], [2.741, 2.978, 9.142], [4.901, 9.368, 14.254], [4.312, 1.932, 11.57], [9.29, 6.03, 7.403], [9.034, 8.709, 5.694], [0.013, 8.662, 5.044], [8.076, 6.075, 6.321], [2.578, 8.879, 5.384], [1.52, 6.485, 5.295], [8.101, 0.973, 5.797], [7.183, 2.243, 9.53], [2.532, 7.4, 11.584], [10.044, 7.722, 11.245], [1.003, 7.805, 11.924], [3.565, 8.89, 7.813], [4.25, 2.17, 5.901], [3.801, 0.822, 12.783], [8.329, 3.828, 11.447], [7.44, 5.28, 23.811], [5.557, 10.122, 18.039], [4.727, 5.517, 23.911], [5.21, 9.062, 20.014], [1.669, 3.199, 16.888], [1.232, 10.057, 20.581], [10.632, 7.322, 19.919], [4.844, 1.614, 23.951], [8.751, 0.165, 23.953], [3.709, 4.671, 18.245], [2.74, 7.056, 18.279], [8.863, 8.194, 20.097], [4.011, 9.56, 21.761], [7.509, 7.207, 23.125], [1.945, 3.473, 22.342], [5.806, 7.23, 24.344], [0.525, 3.397, 23.93], [9.572, 4.729, 14.871], [3.487, 9.433, 19.241], [7.41, 3.397, 19.025], [9.138, 4.236, 18.331], [1.03, 8.816, 15.33], [8.942, 1.133, 21.636], [8.63, 6.282, 16.777], [10.102, 8.987, 23.746], [8.432, 3.822, 20.839], [9.715, 5.262, 20.092], [2.812, 7.721, 15.594], [10.27, 0.94, 20.104], [8.568, 7.965, 24.518], [8.854, 6.09, 21.98], [9.718, 5.016, 23.505], [6.235, 1.863, 22.518], [1.16, 1.128, 16.828], [3.258, 2.023, 22.869], [5.438, 5.304, 22.096], [9.448, 9.854, 19.15], [2.873, 4.929, 23.348], [3.522, 10.406, 24.11], [9.027, 8.92, 22.036], [6.929, 3.785, 22.363], [5.011, 6.437, 16.802], [5.425, 7.081, 19.536], [6.433, 1.849, 18.192], [10.801, 6.676, 23.991], [4.717, 8.844, 23.58], [10.261, 4.333, 16.618], [8.595, 6.434, 14.784], [5.175, 3.564, 24.425], [6.035, 10.424, 24.071], [8.562, 3.204, 23.409], [7.311, 7.223, 13.378], [8.153, 6.429, 19.449], [6.939, 6.946, 17.59], [2.95, 3.81, 20.615], [9.929, 1.709, 23.288], [8.112, 0.261, 16.665], [0.75, 0.259, 23.898], [3.015, 6.6, 20.981], [4.442, 5.409, 20.168], [7.371, 0.024, 22.445], [1.75, 8.624, 19.144], [2.161, 9.776, 14.093], [3.421, 7.257, 23.806], [2.231, 0.127, 22.377], [7.385, 8.639, 18.643], [1.837, 6.734, 22.599], [6.342, 8.678, 22.178], [0.889, 1.806, 21.729], [0.56, 5.003, 21.852], [1.379, 8.703, 22.714], [6.811, -0.096, 20.403], [9.619, 0.5, 11.718], [3.726, 1.937, 18.836], [8.669, 1.693, 19.052], [1.065, 1.713, 18.795], [7.639, 2.318, 14.822], [6.535, 4.956, 14.935], [0.928, 4.608, 19.134], [4.599, 1.201, 17.459], [5.123, 2.732, 16.264], [6.928, 8.007, 15.717], [3.66, 4.906, 15.51], [3.1, 0.784, 16.432], [5.946, 3.885, 20.304], [6.656, 8.817, 13.924], [2.306, 3.468, 18.726], [9.927, 2.284, 16.219], [8.867, 1.159, 15.018], [7.552, 0.189, 18.39], [6.502, 4.726, 17.676], [1.275, 5.74, 16.512], [9.891, 1.291, 13.498], [2.986, 6.332, 16.646], [7.916, 10.093, 14.229], [6.464, 9.213, 12.13], [9.323, 9.11, 11.775], [1.27, 9.434, 17.422], [5.376, 4.536, 16.14], [3.493, 8.502, 12.309], [10.094, 7.681, 14.693], [10.517, -0.001, 15.612]]}, "run_times": ["melt and quench of 2 cells with the learned potential PET-MAD, 64 runs (174 atoms): 2,181 to 5,642 s each on 4 vCPUs (AMD EPYC, Intel Xeon).", "r²SCAN relaxation, 128 runs (174 atoms): 111 to 949 s each on 16 vCPUs (AMD EPYC, Intel Xeon).", "HSE06 single point, 4 runs (174 atoms): 442 to 530 s each on 16 vCPUs (AMD EPYC)."]}